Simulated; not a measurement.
{"formula": "Y9Pt13", "space_group": "C2/m", "property": "plasma frequency and Fermi velocity", "method": {"name": "r²SCAN", "program": "The DFT code and BoltzTraP2 26.3.1", "known_error": "In our tests on 28 metals, its plasma frequencies missed the measured ones by 13% in the median and were mostly too high, most of all in the magnets Fe and FeSn, at 1.7 and 2.6 times the measured."}, "notes": ["BoltzTraP2 interpolated the bands from 1002 irreducible k-points. The sums over the Fermi surface are at 300 K, without spin–orbit coupling. The plasma frequency is Drude's, unscreened. All electrons are taken to have one mean free path λ, which isn't calculated. Correlations that make electrons heavier are left out."], "values": {"plasma_frequency_eV": 2.96, "rms_fermi_velocity_1e5_m_per_s": 4.48, "resistivity_times_mean_free_path_1e-16_ohm_m2": 26.8, "lowest_plasma_frequency_eV": 2.67, "highest_plasma_frequency_eV": 3.32, "resistivity_times_mean_free_path_along_best_axis_1e-16_ohm_m2": 22.3, "resistivity_times_mean_free_path_along_worst_axis_1e-16_ohm_m2": 32.0}, "structure": {"cell": {"a": 11.525, "b": 9.206, "c": 10.114, "beta": 123.79}, "sites": [["Y", "2a", 0, 0, 0], ["Y", "4i", 0.0622, 0, 0.3712], ["Y", "4i", 0.4642, 0, 0.6689], ["Y", "8j", 0.2376, 0.2838, 0.1914], ["Pt", "2b", 0, 0.5, 0], ["Pt", "4f", 0.25, 0.25, 0.5], ["Pt", "4h", 0, 0.25, 0.5], ["Pt", "4i", 0.2589, 0, 0.0191], ["Pt", "4i", 0.2846, 0, 0.3285], ["Pt", "8j", 0.037, 0.2442, 0.8568]], "relaxed_in": "r²SCAN", "starting_structure": "a calculated one from the Open Quantum Materials Database"}, "ground_state": {"method": "r²SCAN", "program": "dft", "energy_above_hull_meV_per_atom": 49, "magnetic_order": "none"}, "notes_on_the_results": {"notes": ["The plasma frequency is 3.32 eV at 10° from a, 2.86 along b and 2.67 at 10° from the normal to the ab plane, with a root mean square of 2.96. On their own k-mesh, these sums have 0.34 states per eV and atom at the Fermi level.", "The resistivity times λ is 22.3 × 10⁻¹⁶ Ω m² at 11° from a, 28.0 along b and 32.0 at 11° from the normal to the ab plane, with a harmonic mean of 26.8."]}, "run_times": {"this_property": ["r²SCAN single point with band energies, 8 runs (22 atoms, 120 k-points): from 36 s (bands at 140 k-points) to 3.6 min (bands at 501 k-points) on 16 vCPUs, summing to 17 min.", "BoltzTraP2, band interpolation and Boltzmann transport, 4 runs (22 atoms): from 2 s (7 bands, 54 irreducible k-points) to 5 s (8 bands, 1,002 irreducible k-points) on 4 vCPUs (AMD EPYC), summing to 14 s.", "Together these used 4.5 vCPU-hours."]}}